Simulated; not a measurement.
{"formula": "BaSr5O6", "space_group": "C2/m", "property": "Seebeck coefficient against doping and temperature", "of": {"carriers": "holes"}, "method": {"name": "Boltzmann equation at a constant relaxation time, on r²SCAN's bands with spin–orbit coupling", "program": "The DFT code and BoltzTraP2 26.3.1"}, "notes": ["BoltzTraP2 interpolated the bands from 566 k-points that symmetry leaves distinct, and misses further points near the edges by about 1 meV.", "Each mass is that of one parabolic band with as many holes and the same conductivity or Seebeck coefficient.", "While one sign of carrier conducts, the coefficient depends on how the relaxation time changes with energy, and not on its length. The second set of values has scattering in proportion to the density of states, which in doped crystals missed measurements by more, nearly always falling short, and sometimes had the wrong sign.", "Doping only moves the Fermi level in the static crystal's bands, which is crude at 10²¹ per cm³. Phonon drag and polarons are left out, and whether the crystal can be so doped or so heated isn't calculated.", "The remaining notes are on the crystal's structure and ground state.", "The gap in r²SCAN is typically 20 to 30% too narrow, by our tests."], "caution": "Some of these results are doubtful; see the notes after them.", "structure": {"cell": {"a": 6.405, "b": 11.094, "c": 6.397, "beta": 109.5}, "sites": [["Ba", "2a", 0, 0, 0], ["Sr", "2d", 0, 0.5, 0.5], ["Sr", "4g", 0, 0.3335, 0], ["Sr", "4h", 0, 0.1682, 0.5], ["O", "4i", 0.2595, 0, 0.7438], ["O", "8j", 0.2426, 0.3275, 0.7458]], "relaxed_in": "r²SCAN", "starting_structure": "a calculated one from the Alexandria database"}, "values": {"net_doping_per_cm3": [1e+18, 1e+19, 1e+20, 1e+21], "seebeck_coefficient_microvolt_per_K": {"300 K": [708, 510, 313, 133], "600 K": [785, 587, 389, 195], "900 K": [833, 635, 436, 241]}, "seebeck_coefficient_with_scattering_by_density_of_states_microvolt_per_K": {"300 K": [648, 450, 255, 78], "600 K": [731, 533, 335, 142], "900 K": [782, 584, 386, 190]}, "seebeck_coefficient_by_axis_microvolt_per_K": {"best conducting": {"300 K": [705, 507, 310, 127], "600 K": [776, 577, 379, 183], "900 K": [821, 622, 424, 228]}, "second": {"300 K": [722, 524, 331, 178], "600 K": [842, 644, 447, 255], "900 K": [884, 686, 488, 291]}, "third": {"300 K": [765, 568, 377, 211], "600 K": [864, 666, 468, 270], "900 K": [902, 704, 505, 307]}}, "conductivity_over_relaxation_time_1e18_per_ohm_m_s": {"300 K": [0.019, 0.19, 1.9, 17], "600 K": [0.013, 0.13, 1.3, 11], "900 K": [0.0087, 0.087, 0.86, 8.0]}, "conductivity_over_relaxation_time_by_axis_1e18_per_ohm_m_s": {"best conducting": {"300 K": [0.052, 0.52, 5.1, 45], "600 K": [0.033, 0.33, 3.3, 29], "900 K": [0.022, 0.22, 2.1, 19]}, "second": {"300 K": [0.0034, 0.034, 0.34, 3.1], "600 K": [0.0032, 0.032, 0.32, 3.2], "900 K": [0.0029, 0.029, 0.29, 2.8]}, "third": {"300 K": [0.0014, 0.014, 0.14, 1.7], "600 K": [0.0018, 0.018, 0.18, 1.9], "900 K": [0.0017, 0.017, 0.17, 1.7]}}, "fermi_level_below_the_valence_band_top_eV": {"300 K": [-0.15, -0.09, -0.03, 0.05], "600 K": [-0.37, -0.25, -0.13, 0.0], "900 K": [-0.61, -0.43, -0.25, -0.06]}, "conductivity_mass_in_electron_masses": {"300 K": [1.5, 1.5, 1.5, 1.7], "600 K": [2.2, 2.2, 2.2, 2.5], "900 K": [3.2, 3.2, 3.3, 3.5]}, "seebeck_mass_in_electron_masses": {"300 K": [5.3, 5.3, 5.3, 5.2], "600 K": [4.8, 4.8, 4.8, 4.6], "900 K": [4.6, 4.6, 4.6, 4.5]}, "highest_power_factor_over_relaxation_time_1e10_W_per_m_K2_s": {"300 K": 30, "600 K": 43, "900 K": 46}, "doping_at_that_power_factor_per_cm3": {"300 K": 7e+20, "600 K": 1e+21, "900 K": 1e+21}, "seebeck_coefficient_at_that_power_factor_microvolt_per_K": {"300 K": 161, "600 K": 195, "900 K": 241}, "gap_of_these_bands_eV": 3.42}, "ground_state": {"method": "r²SCAN", "program": "dft", "energy_above_hull_meV_per_atom": 16, "magnetic_order": "none"}, "notes_on_the_results": {"notes": ["The bands have a gap of 3.42 eV, against a gap of 3.44 eV without spin–orbit coupling.", "Within 0.3 eV of their top, the valence bands have maxima at the zone-boundary point k = (0.5, 0.5, −0.5) (one valley), at the zone-boundary point k = (0, 1, 0) (one valley, 0.05 eV lower), at the zone-boundary point k = (0, 1, 0) (one valley, 0.07 eV lower), at Γ (one valley, 0.07 eV lower) and further off at other points. Here k is in the reciprocal axes of the conventional cell. Valleys with a barrier of under 15 meV between them count as one.", "The values without an axis are for grains of all orientations side by side. In so low a symmetry the axes are the conductivity's principal ones, which are found anew at each doping and temperature. It can conduct under 5% as well along the third as it does at best, so the coefficient there is of little use.", "The highest power factor is sought among the dopings of 10¹⁷ to 10²¹ per cm³ that give the coefficient the carriers' own sign, and leave the Fermi level within 0.5 eV of the gap. At 600 and 900 K it is still rising at one of those limits."], "on_the_method": {"known_error": "In our only tests with gaps over 1 eV in r²SCAN, on three oxides and TiCoSb, whose gaps reach 2.2 eV, it fell short of all 14 measured coefficients, typically by a third."}}, "run_times": {"this_property": ["r²SCAN+SOC single point with band energies, 3 runs (12 atoms, 36 k-points): from 19 s (bands at 63 k-points) to 91 s (bands at 268 k-points) on 16 vCPUs (AMD EPYC), summing to 2.6 min.", "BoltzTraP2, band interpolation and Boltzmann transport (12 atoms, 18 bands, 566 irreducible k-points): 7 s on 4 vCPUs (AMD EPYC).", "BoltzTraP2, band interpolation and search for valleys (12 atoms, 18 bands, 566 irreducible k-points): 4 s on 4 vCPUs (AMD EPYC).", "Together these used 43 vCPU-minutes."]}}